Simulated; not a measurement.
{"formula": "Y3Ni2Sn2", "space_group": "Immm", "property": "Mössbauer parameters", "of": {"nucleus": "119Sn"}, "method": {"name": "r²SCAN", "program": "dft", "known_error": "In our tests its isomer shifts missed 27 measured ones by 0.12 mm/s on average, and its splittings were typically a quarter off, and too large for tin(II)."}, "notes": ["The parameters are for atoms at rest. Velocities are for the γ ray of 23.87 keV. The splitting has the sign of eQVzz, for the excited level's tabulated quadrupole moment Q of −132 mb (Stone, IAEA, INDC(NDS)-0833, 2021).", "The hyperfine field rests on the calculated magnetic order, leaves out its orbital and dipolar parts, and isn't given as a value. At Sb in Pd₂MnSb it was 15% too large (Phys. Rev. C 13, OSTI 7362589).", "The isomer shift is against CaSnO₃ or SnO₂, from the density at the nucleus by a straight line that is fitted to the measured shifts of 27 sites. How well it ranks similar crystals hasn't been tested.", "Spin–orbit coupling is left out, which can move the gradients at and beside Sn. In our tests it moved some heavy elements' by next to nothing, and Bi's in Bi₂Se₃ by over half.", "The gradients are those of the magnetic state, whose order, uneven filling of the orbitals or slight distortion can give a site a gradient or an asymmetry that the structure's symmetry forbids."], "caution": "The crystal's structure or ground state is in some doubt; see the notes after the results.", "values": {"sites": {"Sn": {"isomer_shift_mm_per_s": 1.72, "quadrupole_splitting_mm_per_s": -0.41, "Vzz_1e21_V_per_m2": 4.96, "asymmetry": 0.12, "Vzz_axis": "along c", "contact_hyperfine_field_T": null}}}, "structure": {"cell": {"a": 4.389, "b": 4.224, "c": 17.649}, "sites": [["Y", "2a", 0, 0, 0], ["Y", "4j", 0.5, 0, 0.1731], ["Ni", "4i", 0, 0, 0.4372], ["Sn", "4j", 0.5, 0, 0.357]], "relaxed_in": "r²SCAN", "starting_structure": "a guess, made by putting other elements into a known structure and scaling its cell"}, "ground_state": {"method": "r²SCAN", "program": "dft", "energy_above_hull_meV_per_atom": 78, "magnetic_order": "antiferromagnetic"}, "notes_on_the_results": {"notes": ["At Sn the calculation gives a contact hyperfine field of zero.", "By Löwdin's projections, Sn's valence shell holds 1.36 s and 3.41 p electrons, of which the p orbital along the axis of Vzz holds 1.14 electrons, and the two across it 1.13 each on average. These counts move charge from anions to cations, so they compare only between sites with like neighbours, and to about 0.03 electron. In our tests an imbalance of under 0.2 electron followed the gradient poorly. In a few test crystals an s electron was worth about +3.6 mm/s of shift, and a p electron −0.4.", "The remaining notes are on the crystal's structure and ground state.", "Only some starts reach its moments, and DFT often gives such a metal moments that the real one lacks, so this one's may not be real."]}, "run_times": {"this_property": ["r²SCAN single point with electric field gradients, 2 runs (14 atoms, spin-polarised): 97 s (256 k-points) and 2.5 min (600 k-points) on 16 vCPUs (Intel Xeon).", "r²SCAN single point (14 atoms, 256 k-points, spin-polarised): 2.2 min on 16 vCPUs (Intel Xeon).", "Together these used 1.7 vCPU-hours."]}}